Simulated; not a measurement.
{"formula": "Mg5TeSe4", "space_group": "P3m1", "property": "infrared spectrum", "method": {"name": "r²SCAN+rVV10, from the harmonic vibrations at Γ and the Born charges, with the response to a field in r²SCAN", "program": "dft", "known_error": "In our tests of r²SCAN on 200 measured infrared and Raman lines of 41 crystals, half of the frequencies were within 1.6% and nine in ten within 7%, soft ones worst, but no intensity was compared with a measurement."}, "notes": ["By symmetry, the optical modes are 19A1 + 19E, seen in both Raman and infrared spectra.", "Only a few kinds of bond are examined in naming a mode's motion, so it may also stretch others.", "The lines are at their harmonic, transverse frequencies. Stability away from Γ wasn't calculated. Intensities are areas, averaged over directions and for a mole of the formula as it's written. A relative one has the largest as 100. Brackets give the direction of the field that is absorbed. Only the main shares of the kinetic energy are given.", "The values leave out spin–orbit coupling.", "The remaining notes are on the crystal's structure and ground state.", "The gap in r²SCAN+rVV10 is typically 20 to 30% too narrow, by our tests.", "With spin–orbit coupling a gap in r²SCAN+rVV10 is usually too narrow, so it needn't be nearer the real one than the gap without."], "caution": "Some of these results are doubtful; see the notes after them.", "structure": {"cell": {"a": 4.278, "c": 34.591}, "sites": [["Mg", "1a", 0, 0, 0], ["Mg", "1a", 0, 0, 0.1933], ["Mg", "1a", 0, 0, 0.3869], ["Mg", "1a", 0, 0, 0.5804], ["Mg", "1a", 0, 0, 0.7903], ["Mg", "1b", "1/3", "2/3", 0.0966], ["Mg", "1b", "1/3", "2/3", 0.2901], ["Mg", "1b", "1/3", "2/3", 0.4836], ["Mg", "1b", "1/3", "2/3", 0.6771], ["Mg", "1b", "1/3", "2/3", 0.8869], ["Te", "1a", 0, 0, 0.7096], ["Te", "1a", 0, 0, 0.9193], ["Se", "1a", 0, 0, 0.119], ["Se", "1a", 0, 0, 0.3125], ["Se", "1a", 0, 0, 0.506], ["Se", "1b", "1/3", "2/3", 0.0222], ["Se", "1b", "1/3", "2/3", 0.2157], ["Se", "1b", "1/3", "2/3", 0.4093], ["Se", "1b", "1/3", "2/3", 0.6028], ["Se", "1b", "1/3", "2/3", 0.8125]], "relaxed_in": "r²SCAN+rVV10", "starting_structure": "a calculated one from the Alexandria database"}, "values": {"infrared_active_lines": 38, "strongest_line_cm-1": 268, "its_intensity_km_per_mol": 1598, "total_intensity_km_per_mol": 2824, "highest_polar_longitudinal_frequency_cm-1": 337, "lines": [{"frequency_cm-1": 19, "symmetry": "E (⊥ c)", "relative_intensity": 0, "raman_active": true, "kinetic_energy": "Se 53%, Te 26%, Mg 21%"}, {"frequency_cm-1": 19, "symmetry": "E (⊥ c)", "relative_intensity": 0, "raman_active": true, "kinetic_energy": "Se 50%, Te 30%, Mg 21%"}, {"frequency_cm-1": 32, "symmetry": "E (⊥ c)", "relative_intensity": 0, "raman_active": true, "kinetic_energy": "Te 43%, Se 37%, Mg 19%"}, {"frequency_cm-1": 37, "symmetry": "E (⊥ c)", "relative_intensity": 0, "raman_active": true, "kinetic_energy": "Se 69%, Mg 22%"}, {"frequency_cm-1": 44, "symmetry": "E (⊥ c)", "relative_intensity": 0, "raman_active": true, "kinetic_energy": "Se 50%, Te 30%, Mg 20%"}, {"frequency_cm-1": 44, "symmetry": "A1 (∥ c)", "relative_intensity": 0, "raman_active": true, "kinetic_energy": "Se 54%, Te 26%, Mg 20%"}, {"frequency_cm-1": 45, "symmetry": "A1 (∥ c)", "relative_intensity": 0, "raman_active": true, "kinetic_energy": "Se 59%, Mg 21%, Te 20%"}, {"frequency_cm-1": 46, "symmetry": "E (⊥ c)", "relative_intensity": 0, "raman_active": true, "kinetic_energy": "Se 70%, Mg 22%"}, {"frequency_cm-1": 53, "symmetry": "E (⊥ c)", "relative_intensity": 0, "raman_active": true, "kinetic_energy": "Se 75%, Mg 23%"}, {"frequency_cm-1": 58, "symmetry": "E (⊥ c)", "relative_intensity": 0, "raman_active": true, "kinetic_energy": "Se 77%, Mg 23%"}, {"frequency_cm-1": 60, "symmetry": "E (⊥ c)", "relative_intensity": 0, "raman_active": true, "kinetic_energy": "Se 77%, Mg 23%"}, {"frequency_cm-1": 83, "symmetry": "A1 (∥ c)", "relative_intensity": 0, "raman_active": true, "kinetic_energy": "Te 42%, Se 42%, Mg 16%"}, {"frequency_cm-1": 91, "symmetry": "A1 (∥ c)", "relative_intensity": 0, "raman_active": true, "kinetic_energy": "Se 75%, Mg 19%"}, {"frequency_cm-1": 120, "symmetry": "A1 (∥ c)", "relative_intensity": 0, "raman_active": true, "kinetic_energy": "Se 66%, Te 20%"}, {"frequency_cm-1": 128, "symmetry": "A1 (∥ c)", "relative_intensity": 0, "raman_active": true, "kinetic_energy": "Se 78%"}, {"frequency_cm-1": 145, "symmetry": "A1 (∥ c)", "relative_intensity": 0, "raman_active": true, "kinetic_energy": "Se 65%, Te 28%"}, {"frequency_cm-1": 152, "symmetry": "A1 (∥ c)", "relative_intensity": 0, "raman_active": true, "kinetic_energy": "Se 86%"}, {"frequency_cm-1": 161, "symmetry": "A1 (∥ c)", "relative_intensity": 0, "raman_active": true, "kinetic_energy": "Se 91%"}, {"frequency_cm-1": 254, "symmetry": "A1 (∥ c)", "relative_intensity": 52, "raman_active": true, "kinetic_energy": "Mg 82%", "motion": "stretches Mg–Se and Mg–Te"}, {"frequency_cm-1": 264, "symmetry": "E (⊥ c)", "relative_intensity": 0, "raman_active": true, "kinetic_energy": "Mg 78%, Se 21%", "motion": "stretches Mg–Se"}, {"frequency_cm-1": 264, "symmetry": "E (⊥ c)", "relative_intensity": 0, "raman_active": true, "kinetic_energy": "Mg 78%, Se 20%", "motion": "stretches Mg–Se"}, {"frequency_cm-1": 264, "symmetry": "E (⊥ c)", "relative_intensity": 0, "raman_active": true, "kinetic_energy": "Mg 79%, Se 16%", "motion": "stretches Mg–Se"}, {"frequency_cm-1": 265, "symmetry": "E (⊥ c)", "relative_intensity": 0, "raman_active": true, "kinetic_energy": "Mg 78%, Se 19%", "motion": "stretches Mg–Se"}, {"frequency_cm-1": 265, "symmetry": "E (⊥ c)", "relative_intensity": 0, "raman_active": true, "kinetic_energy": "Mg 79%, Se 18%", "motion": "stretches Mg–Se"}, {"frequency_cm-1": 266, "symmetry": "E (⊥ c)", "relative_intensity": 0, "raman_active": true, "kinetic_energy": "Mg 79%, Se 18%", "motion": "stretches Mg–Se"}, {"frequency_cm-1": 267, "symmetry": "E (⊥ c)", "relative_intensity": 0, "raman_active": true, "kinetic_energy": "Mg 79%, Se 16%", "motion": "stretches Mg–Se"}, {"frequency_cm-1": 268, "symmetry": "E (⊥ c)", "relative_intensity": 13, "raman_active": true, "kinetic_energy": "Mg 80%", "motion": "stretches Mg–Se and Mg–Te"}, {"frequency_cm-1": 268, "symmetry": "E (⊥ c)", "relative_intensity": 0, "raman_active": true, "kinetic_energy": "Mg 77%, Se 21%", "motion": "stretches Mg–Se"}, {"frequency_cm-1": 268, "symmetry": "E (⊥ c)", "relative_intensity": 100, "raman_active": true, "kinetic_energy": "Mg 77%, Se 22%", "motion": "stretches Mg–Se"}, {"frequency_cm-1": 286, "symmetry": "A1 (∥ c)", "relative_intensity": 0, "raman_active": true, "kinetic_energy": "Mg 92%", "motion": "stretches Mg–Te"}, {"frequency_cm-1": 293, "symmetry": "A1 (∥ c)", "relative_intensity": 7, "raman_active": true, "kinetic_energy": "Mg 92%", "motion": "stretches Mg–Se"}, {"frequency_cm-1": 296, "symmetry": "A1 (∥ c)", "relative_intensity": 2, "raman_active": true, "kinetic_energy": "Mg 91%", "motion": "stretches Mg–Se"}, {"frequency_cm-1": 304, "symmetry": "A1 (∥ c)", "relative_intensity": 0, "raman_active": true, "kinetic_energy": "Mg 88%", "motion": "stretches Mg–Se"}, {"frequency_cm-1": 312, "symmetry": "A1 (∥ c)", "relative_intensity": 0, "raman_active": true, "kinetic_energy": "Mg 84%, Se 15%", "motion": "stretches Mg–Se"}, {"frequency_cm-1": 321, "symmetry": "A1 (∥ c)", "relative_intensity": 0, "raman_active": true, "kinetic_energy": "Mg 82%, Se 18%", "motion": "stretches Mg–Se"}, {"frequency_cm-1": 328, "symmetry": "A1 (∥ c)", "relative_intensity": 0, "raman_active": true, "kinetic_energy": "Mg 80%, Se 20%", "motion": "stretches Mg–Se"}, {"frequency_cm-1": 333, "symmetry": "A1 (∥ c)", "relative_intensity": 0, "raman_active": true, "kinetic_energy": "Mg 82%", "motion": "stretches Mg–Se"}, {"frequency_cm-1": 335, "symmetry": "A1 (∥ c)", "relative_intensity": 0, "raman_active": true, "kinetic_energy": "Mg 81%, Se 17%", "motion": "stretches Mg–Se"}]}, "ground_state": {"method": "r²SCAN+rVV10", "program": "dft", "energy_above_hull_meV_per_atom": 31, "magnetic_order": "none"}, "notes_on_the_results": {"notes": ["The Born charges, as means over directions and each element's atoms, are 1.91 for Mg, −1.76 for Te and −1.94 for Se.", "The lowest vibration at Γ, at 19 cm⁻¹, is too near zero to tell whether the crystal would distort."]}, "run_times": {"this_property": ["r²SCAN+rVV10 finite-difference Γ-point phonons with their ground state (20 atoms, 49 k-points): 4.7 min on 16 vCPUs (AMD EPYC).", "r²SCAN DFPT permittivity and Born charges with their ground state (20 atoms, 49 k-points, further k-points of its own for the field's response): 72 s on 16 vCPUs (AMD EPYC).", "Together these used 95 vCPU-minutes."]}}